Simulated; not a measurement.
{"formula": "MnSnTe4", "space_group": "P2/m", "property": "band gap", "method": {"name": "HSE06, without phonons or spin–orbit coupling", "program": "dft", "known_error": "In our tests HSE06 left no gap in two magnets that are measured to have one of about 1 eV or more."}, "notes": ["The calculation keeps the crystal's symmetry, so it could miss a gap that needs orbitals or charges to order, or atoms to pair.", "The remaining notes are on the crystal's structure and ground state.", "r²SCAN+rVV10 can give a metal moments that are too large, or that the real one lacks, and can choose the wrong order."], "structure": {"cell": {"a": 6.679, "b": 3.988, "c": 7.056, "beta": 109.55}, "sites": [["Mn", "1a", 0, 0, 0], ["Sn", "1f", 0, 0.5, 0.5], ["Te", "2m", 0.264, 0, 0.7768], ["Te", "2n", 0.2513, 0.5, 0.2275]], "relaxed_in": "r²SCAN+rVV10", "starting_structure": "a calculated one from the Alexandria database"}, "values": {"band_gap_eV": 0.0}, "ground_state": {"method": "r²SCAN+rVV10", "program": "dft", "energy_above_hull_meV_per_atom": 55, "band_gap_eV": 0.0, "band_gap_with_spin_orbit_eV": 0.0, "magnetic_order": "ferromagnetic"}, "notes_on_the_results": {"notes": ["Neither spin has a gap at the Fermi level in HSE06."]}, "run_times": {"this_property": ["HSE06 single point with band energies, 2 runs (6 atoms, 96 k-points, bands at 12 k-points, spin-polarised): 42 to 52 s each on 16 vCPUs (AMD EPYC).", "PBEsol+U single point, 2 runs (6 atoms, 18 k-points, spin-polarised): 6 s each on 4 vCPUs (AMD EPYC).", "PBEsol+U search for the lowest filling of the orbitals (6 atoms, 18 k-points, spin-polarised, light settings): 5 s on 4 vCPUs (AMD EPYC).", "Together these used 26 vCPU-minutes."]}}